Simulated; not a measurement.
{"formula": "La8Mg3Co2", "space_group": "C2/m", "property": "magnetic ground state among collinear orders", "method": {"name": "r²SCAN", "program": "dft", "known_error": "On metals of V to Ni other than oxides and halides in our tests, it told rightly whether a magnet has a net moment or is an antiferromagnet in 82 of 96, made strong magnets' net moments 14% too large on average, and gave moments to 13 of 22 that have no magnetic order. Its competing phases and elements may have used any of our builds. Put on one zero, their energies agreed within 0.13 meV per atom in nine of ten, but about one magnetic run in fifty ended in another state."}, "notes": ["r²SCAN puts the magnetic metals Cr, Fe and Co too low in energy beside many of their compounds, so one that has been made can seem unstable, most of all where that element is among its competing phases."], "values": {"magnetic_order": "none", "kind_of_order_is_decided_in_this_method": true, "net_moment_μB_per_formula_unit": 0.0}, "structure": {"cell": {"a": 17.653, "b": 11.259, "c": 3.979, "beta": 103.05}, "sites": [["La", "4i", 0.1858, 0, 0.6226], ["La", "4i", 0.4049, 0, 0.6063], ["La", "8j", 0.1667, 0.2627, 0.1291], ["Mg", "2a", 0, 0, 0], ["Mg", "4h", 0, 0.2154, 0.5], ["Co", "4i", 0.2946, 0, 0.1534]], "relaxed_in": "r²SCAN", "starting_structure": "a calculated one from the Alexandria database"}, "ground_state": {"method": "r²SCAN", "program": "dft", "energy_above_hull_meV_per_atom": 90}, "notes_on_the_results": {"notes": ["No lower state came from starting with parallel or opposed spins."]}}